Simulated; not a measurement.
{"formula": "Co3MnS4", "space_group": "P-43m", "property": "band gap", "method": {"name": "HSE06, without phonons or spin–orbit coupling", "program": "dft", "known_error": "In our tests on 44 magnetic insulators of 3d metals, HSE06 missed the measured gap, mostly an edge of absorption, by 0.7 eV on average, and was usually too wide."}, "notes": ["The least direct gap is taken within one spin.", "HSE06's band edges were sought on its k-mesh, at points where the ground state's bands lie at or near their edges, and where its own levels pointed to a narrower gap. So a place that symmetry doesn't fix is usually taken from those bands, and is only rough.", "HSE06 can open a false gap in a magnetic chalcogenide, pnictide or intermetallic compound of V, Cr, Fe, Co or Ni that is really a metal, or make a real gap far too wide: in one of our tests three times the measured one.", "Coordinates of k are in the reciprocal axes of the conventional cell.", "The remaining notes are on the crystal's structure and ground state.", "r²SCAN's large moments can open a gap in a chalcogenide or pnictide of Fe, Co or Ni that is really a metal, as FeSe is, though a real gap may also be over twice as wide.", "r²SCAN can choose the wrong magnetic order, or give one to a crystal that really has none."], "values": {"band_gap_eV": 1.73, "gap_type": "indirect", "valence_top_at": "M", "conduction_bottom_at": "Γ", "least_direct_gap_eV": 2.36, "least_direct_gap_at": "near k = (0.33, 0.33, 0)"}, "structure": {"cell": {"a": 5.367}, "sites": [["Co", "3c", 0, 0.5, 0.5], ["Mn", "1b", 0.5, 0.5, 0.5], ["S", "4e", 0.2562, 0.2562, 0.2562]], "relaxed_in": "r²SCAN", "starting_structure": "a calculated one from the Alexandria database"}, "ground_state": {"method": "r²SCAN", "program": "dft", "energy_above_hull_meV_per_atom": 132, "band_gap_eV": 0.27, "magnetic_order": "ferrimagnetic"}, "notes_on_the_results": {"notes": ["Both edges belong to the minority spin."]}, "run_times": {"this_property": ["HSE06 single point with band energies, 2 runs (8 atoms, 54 k-points, spin-polarised): 30 s (bands at 2 k-points) and 30 s (bands at 1 k-point) on 16 vCPUs (AMD EPYC)."]}}